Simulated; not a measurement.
{"formula": "InB5O8(OH)2", "space_group": "C2", "property": "Seebeck coefficient against doping and temperature", "of": {"carriers": "holes"}, "method": {"name": "Boltzmann equation at a constant relaxation time, on HSE06's bands with spin–orbit coupling, as our own script fitted them to its levels and r²SCAN's", "program": "The DFT code and BoltzTraP2 26.3.1", "known_error": "In our only tests with gaps over 1 eV in r²SCAN, on three oxides and TiCoSb, whose gaps reach 2.2 eV, it fell short of all 14 measured coefficients, typically by a third. Our checks add no k-points between the lines that a note describes, so a value can occasionally be off by several times what they show, above all where many bands cross near an edge, as in a supercell."}, "notes": ["Each mass is that of one parabolic band with as many holes and the same conductivity or Seebeck coefficient.", "The values without an axis are for grains of all orientations side by side. In so low a symmetry the axes are the conductivity's principal ones, which are found anew at each doping and temperature.", "While one sign of carrier conducts, the coefficient depends on how the relaxation time changes with energy, and not on its length. The second set of values has scattering in proportion to the density of states, which in doped crystals missed measurements by more, nearly always falling short, and sometimes had the wrong sign.", "Doping only moves the Fermi level in the static crystal's bands, which is crude at 10²¹ per cm³. Phonon drag and polarons are left out, and whether the crystal can be so doped or so heated isn't calculated.", "The remaining notes are on the crystal's structure and ground state.", "The gap in r²SCAN is typically 20 to 30% too narrow, by our tests."], "caution": "Some of these results are doubtful; see the notes after them.", "structure": {"cell": {"a": 4.377, "b": 7.856, "c": 8.594, "beta": 104}, "sites": [["In", "2a", 0, 0.0009, 0], ["H", "4c", 0.2197, 0.4819, 0.4248], ["B", "2b", 0, 0.7451, 0.5], ["B", "4c", 0.0966, 0.6725, 0.2246], ["B", "4c", 0.1129, 0.343, 0.22], ["O", "4c", 0.1403, 0.646, 0.3953], ["O", "4c", 0.1831, 0.5116, 0.1558], ["O", "4c", 0.2289, 0.3207, 0.819], ["O", "4c", 0.2395, 0.7075, 0.8501], ["O", "4c", 0.2466, 0.8525, 0.6037]], "relaxed_in": "r²SCAN", "starting_structure": "a calculated one from the Materials Cloud three-dimensional crystals database, as copied in the data set Massive Atomic Diversity"}, "values": {"net_doping_per_cm3": [1e+18, 1e+19, 1e+20, 1e+21], "seebeck_coefficient_microvolt_per_K": {"300 K": [788, 589, 391, 193], "600 K": [833, 635, 436, 236], "900 K": [863, 665, 466, 267]}, "seebeck_coefficient_with_scattering_by_density_of_states_microvolt_per_K": {"300 K": [771, 572, 374, 180], "600 K": [841, 643, 445, 249], "900 K": [883, 685, 487, 290]}, "seebeck_coefficient_by_axis_microvolt_per_K": {"best conducting": {"300 K": [791, 592, 396, 215], "600 K": [859, 660, 462, 263], "900 K": [887, 689, 490, 291]}, "second": {"300 K": [774, 576, 378, 179], "600 K": [818, 620, 421, 221], "900 K": [851, 653, 454, 256]}, "third": {"300 K": [798, 600, 400, 183], "600 K": [812, 613, 414, 213], "900 K": [832, 634, 435, 234]}}, "conductivity_over_relaxation_time_1e18_per_ohm_m_s": {"300 K": [0.0037, 0.037, 0.37, 3.5], "600 K": [0.0027, 0.027, 0.27, 2.6], "900 K": [0.0022, 0.022, 0.22, 2.1]}, "conductivity_over_relaxation_time_by_axis_1e18_per_ohm_m_s": {"best conducting": {"300 K": [0.0039, 0.039, 0.39, 3.7], "600 K": [0.0034, 0.034, 0.34, 3.3], "900 K": [0.0031, 0.031, 0.31, 3.1]}, "second": {"300 K": [0.0037, 0.037, 0.37, 3.4], "600 K": [0.0024, 0.024, 0.24, 2.3], "900 K": [0.0019, 0.019, 0.19, 1.8]}, "third": {"300 K": [0.0035, 0.035, 0.35, 3.4], "600 K": [0.0024, 0.024, 0.24, 2.2], "900 K": [0.0017, 0.017, 0.17, 1.6]}}, "fermi_level_below_the_valence_band_top_eV": {"300 K": [-0.18, -0.12, -0.06, 0.0], "600 K": [-0.41, -0.29, -0.18, -0.05], "900 K": [-0.66, -0.48, -0.3, -0.11]}, "conductivity_mass_in_electron_masses": {"300 K": [7.6, 7.6, 7.6, 8.1], "600 K": [10, 10, 10, 11], "900 K": [13, 13, 13, 13]}, "seebeck_mass_in_electron_masses": {"300 K": [9.8, 9.8, 9.7, 9.1], "600 K": [6.9, 6.9, 6.9, 6.5], "900 K": [5.8, 5.8, 5.8, 5.6]}, "highest_power_factor_over_relaxation_time_1e10_W_per_m_K2_s": {"300 K": 13, "600 K": 14, "900 K": 15}, "doping_at_that_power_factor_per_cm3": {"300 K": 1e+21, "600 K": 1e+21, "900 K": 1e+21}, "seebeck_coefficient_at_that_power_factor_microvolt_per_K": {"300 K": 193, "600 K": 236, "900 K": 267}, "gap_of_these_bands_eV": 6.65}, "ground_state": {"method": "r²SCAN", "program": "dft", "energy_above_hull_meV_per_atom": 0, "magnetic_order": "none"}, "notes_on_the_results": {"notes": ["The holes are so heavy that they may hop rather than move in bands, which the calculation assumes.", "The bands are r²SCAN's, corrected by a fit to HSE06's own levels at 52 k-points. Near the edges the fit misses a point that is left out of it by about 3 meV, on average.", "The bands have a gap of 6.65 eV, against a gap of 5.40 eV in r²SCAN with spin–orbit coupling.", "Within 0.3 eV of their top, the valence bands have maxima at a point near k = (0.06, 0.56, −0.27) (2 valleys), at a point near k = (0.29, 1, 0.25) (2 valleys, in one spin–orbit branch, 0.17 eV lower) and at a point near k = (0.25, 1, 0.29) (2 valleys, in one spin–orbit branch, 0.18 eV lower). Here k is in the reciprocal axes of the conventional cell. Valleys with a barrier of under 15 meV between them count as one. Where the coupling parts the spins, a valley that is named for a point may lie beside it. Where two bands cross, the interpolation can make the crossing look like a valley.", "The sums count the calculated bands' states within 1.2 eV of the band edges, with BoltzTraP2's limit on the Fermi function's argument (fd._FD_XMAX) set to 60. For the second set, our script finds the mean squared velocity at each energy in bins of 0.005 meV, on up to eight randomly shifted k-meshes.", "BoltzTraP2 interpolated the bands from 491 k-points that symmetry leaves distinct, and misses further points near the edges by about 1 meV. The crystal's lattice planes lie up to 8.3 Å apart, so each k-point near a band edge was put on a line of 16 across the zone, at right angles to those planes. As a check, the sums were repeated with lines of half as many, and with a Fourier series that is smoother from one line to the next, each time with other random shifts. That changes the given tables of Seebeck coefficients and conductivities by 1% or less, with a coefficient's size taken as at least 86 μV/K and at most 500.", "The highest power factor is sought among the dopings of 10¹⁷ to 10²¹ per cm³ that give the coefficient the carriers' own sign, and leave the Fermi level within 0.5 eV of the gap. At 300, 600 and 900 K it is still rising at one of those limits."]}, "run_times": {"this_property": ["r²SCAN+SOC single point with band energies, 3 runs (18 atoms, 75 k-points): from 8 s (bands at 12 k-points) to 25 s (bands at 108 k-points) on 16 vCPUs (AMD EPYC), summing to 49 s.", "Gaussian-process model of a hybrid's correction to the bands, 3 runs: 2 to 3 s each on 4 vCPUs (AMD EPYC), summing to 7 s.", "HSE06+SOC single point with band energies, 2 runs (18 atoms, 30 k-points, light settings): 78 s (bands at 18 k-points) and 99 s (bands at 22 k-points) on 16 vCPUs.", "r²SCAN+SOC single point with band energies, 3 runs (18 atoms, 75 k-points, bands at 121 k-points): 44 to 53 s each on 16 vCPUs (Intel Xeon), summing to 2.4 min.", "BoltzTraP2, band interpolation and Boltzmann transport, 3 runs (18 atoms, 20 bands): from 42 s (247 irreducible k-points) to 47 s (491 irreducible k-points) on 4 vCPUs (AMD EPYC), summing to 2.2 min.", "BoltzTraP2, band interpolation and search for valleys (18 atoms, 20 bands, 134 irreducible k-points): 3 s on 4 vCPUs (AMD EPYC).", "Together these used 1.8 vCPU-hours."]}}